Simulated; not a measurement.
{"formula": "Li2CeO3", "space_group": "Cmmm", "property": "electric field gradients and quadrupole couplings", "method": {"name": "r²SCAN", "program": "dft", "known_error": "In our tests on 74 crystals, 83 quadrupole couplings of various elements lay typically 10% from the measured ones, and within 25% four times in five, though small ones can be far off."}, "notes": ["The gradients are for atoms at rest. Vzz is the tensor's principal value of largest size. A coupling is the size of eQVzz/h, for the isotope's tabulated quadrupole moment Q (Stone, IAEA, INDC(NDS)-0833, 2021). A site's number counts its element's sites in the structure's order.", "Spin–orbit coupling is left out, which can move the gradients at and beside Ce. In our tests it moved some heavy elements' by next to nothing, and Bi's in Bi₂Se₃ by over half.", "The remaining notes are on the crystal's structure and ground state.", "The gap in r²SCAN is typically 20 to 30% too narrow, by our tests."], "caution": "Some of these results are doubtful; see the notes after them.", "values": {"sites": {"Li": {"Vzz_1e21_V_per_m2": 0.172, "asymmetry": 0.9, "Vzz_axis": "along c", "isotope": "7Li", "quadrupole_coupling_size_MHz": 0.167, "highest_NQR_line_MHz": 0.094}, "Ce": {"Vzz_1e21_V_per_m2": -20.0, "asymmetry": 0.93}, "O1": {"Vzz_1e21_V_per_m2": -1.94, "asymmetry": 0.3, "isotope": "17O", "quadrupole_coupling_size_MHz": 1.2, "highest_NQR_line_MHz": 0.355}, "O2": {"Vzz_1e21_V_per_m2": 1.16, "asymmetry": 0.59, "isotope": "17O", "quadrupole_coupling_size_MHz": 0.719, "highest_NQR_line_MHz": 0.204}}}, "structure": {"cell": {"a": 4.483, "b": 9.512, "c": 3.537}, "sites": [["Li", "4i", 0, 0.1558, 0], ["Ce", "2c", 0.5, 0, 0.5], ["O", "2d", 0, 0, 0.5], ["O", "4i", 0, 0.3549, 0]], "relaxed_in": "r²SCAN", "starting_structure": "a calculated one from the Materials Project"}, "ground_state": {"method": "r²SCAN", "program": "dft", "energy_above_hull_meV_per_atom": 35, "magnetic_order": "none"}, "notes_on_the_results": {"notes": ["Where the asymmetry is near 1, Vzz's sign and axis say little.", "The remaining notes are on the crystal's structure and ground state.", "Learned potentials relaxed some other structures of this formula and put them higher, and DFT didn't calculate them, so one may still be lower."]}, "run_times": {"this_property": ["r²SCAN single point with electric field gradients (6 atoms, 480 k-points): 15 s on 4 vCPUs (Intel Xeon)."]}}